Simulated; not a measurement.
{"formula": "Ba2CaO2Cl2", "space_group": "I4/mmm", "property": "band gap", "method": {"name": "HSE06, without phonons or spin–orbit coupling, but for the values that name the coupling", "program": "dft", "known_error": "In our tests on crystals other than halides to which it gave 4 to 6 eV, HSE06 missed 14 measured band gaps by 0.4 eV on average, nearly always too narrow, and 28 edges of absorption by as much, either way."}, "notes": ["Coordinates of k are in the reciprocal axes of the conventional cell."], "values": {"band_gap_eV": 4.64, "gap_type": "direct", "valence_top_at": "zone-boundary point k = (0, 0, 1)", "conduction_bottom_at": "zone-boundary point k = (0, 0, 1)", "least_direct_gap_eV": 4.64, "band_gap_with_spin_orbit_eV": 4.63}, "structure": {"cell": {"a": 4.499, "c": 15.643}, "sites": [["Ba", "4e", 0, 0, 0.3905], ["Ca", "2a", 0, 0, 0], ["O", "4c", 0, 0.5, 0], ["Cl", "4e", 0, 0, 0.1815]], "relaxed_in": "r²SCAN", "starting_structure": "a calculated one from the Alexandria database"}, "ground_state": {"method": "r²SCAN", "program": "dft", "energy_above_hull_meV_per_atom": 29, "band_gap_eV": 3.64, "magnetic_order": "none"}, "notes_on_the_results": {"notes": ["The valence bands are as high at Γ, to within 0.01 eV.", "The gap with spin–orbit coupling is HSE06's, less the 0.01 eV that the coupling takes from the gap in r²SCAN on this structure."]}, "run_times": {"this_property": ["HSE06 single point with band energies (7 atoms, 75 k-points, bands at 4 k-points): 6 s on 16 vCPUs (AMD EPYC).", "r²SCAN+SOC single point with band energies (7 atoms, 75 k-points, with a search for the band edges over many further k-points): 4 s on 16 vCPUs (AMD EPYC).", "Together these used 2.7 vCPU-minutes.", "Of these, the runs added for a study of the band edges with spin–orbit coupling (methods run: r²SCAN+SOC) used 64 vCPU-seconds.", "A calculation may also rest on runs that weren't added for it."]}}